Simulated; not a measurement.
{"formula": "CaYPtAu", "space_group": "Amm2", "property": "electric field gradients and quadrupole couplings", "method": {"name": "r²SCAN", "program": "dft", "known_error": "These runs use's own PAW data, which differ from the ground state's."}, "notes": ["The gradients are for atoms at rest. Vzz is the tensor's principal value of largest size. A coupling is the size of eQVzz/h, for the isotope's tabulated quadrupole moment Q (Stone, IAEA, INDC(NDS)-0833, 2021).", "Spin–orbit coupling is left out, which can move the gradients at and beside Pt and Au. In our tests it moved some heavy elements' by next to nothing, and Bi's in Bi₂Se₃ by over half.", "We haven't compared a gradient at Pt with measurement, so the known error doesn't cover it."], "caution": "Some of these results are doubtful; see the notes after them.", "values": {"sites": {"Ca": {"Vzz_1e21_V_per_m2": 0.7, "asymmetry": 0.16, "isotope": "43Ca", "quadrupole_coupling_size_MHz": 0.693, "highest_NQR_line_MHz": 0.148}, "Y": {"Vzz_1e21_V_per_m2": -3.41, "asymmetry": 0.9}, "Pt": {"Vzz_1e21_V_per_m2": 16.7, "asymmetry": 0.26}, "Au": {"Vzz_1e21_V_per_m2": 15.2, "asymmetry": 0.49, "Vzz_axis": "along b", "isotope": "197Au", "quadrupole_coupling_size_MHz": 201, "highest_NQR_line_MHz": 105}}}, "structure": {"cell": {"a": 4.403, "b": 3.864, "c": 10.956}, "sites": [["Ca", "2a", 0, 0, 0], ["Y", "2b", 0.5, 0, 0.2798], ["Pt", "2a", 0, 0, 0.7299], ["Au", "2b", 0.5, 0, 0.5603]], "relaxed_in": "r²SCAN", "starting_structure": "a calculated one from the Alexandria database"}, "ground_state": {"method": "r²SCAN", "program": "dft", "energy_above_hull_meV_per_atom": 71, "magnetic_order": "none"}, "notes_on_the_results": {"notes": ["By Löwdin's projections in the DFT code, Au's d orbitals hold 9.65 electrons, and dxy + dx²−y² − (dxz + dyz)/2 − dz² is −0.02, with z along the axis of Vzz. These counts move charge from anions to cations, so they compare only between sites with like neighbours, and to about 0.03 electron. A positive imbalance makes Vzz more positive, but uneven p orbitals, which aren't counted, often outweigh it.", "The gradient at Pt is what is left of large parts that cancel.", "The gradient at Au is less sure than the known error says. Those of linear gold(I) were 11 to 38% too small, and those of square-planar gold(III) up to 1.9 mm/s off, most of all where the measured one is near zero.", "At Ca, Y and Pt, a coarser mesh of k-points may change the gradient by up to a quarter, or by 0.04 × 10²¹ V/m² where it is small.", "Where the asymmetry is near 1, Vzz's sign and axis say little."]}, "run_times": {"this_property": ["r²SCAN single point with electric field gradients (4 atoms, 10,584 k-points): 2.9 min on 4 vCPUs (Intel Xeon).", "r²SCAN single point with electric field gradients on a coarser k-mesh as a check (4 atoms, 4,224 k-points): 1.8 min on 4 vCPUs (Intel Xeon).", "r²SCAN single point (4 atoms, 2,160 k-points): 55 s on 4 vCPUs (AMD EPYC).", "Together these used 22 vCPU-minutes."]}}